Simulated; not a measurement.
{"formula": "LaCr2Si2C", "space_group": "P4/mmm", "property": "magnetic moments under pressure", "method": {"name": "r²SCAN, from cells of slightly less and more volume with the shape and atoms relaxed, at 0 K", "program": "dft", "known_error": "In our tests of r²SCAN on three strongly magnetic metals, the net moment's fall with pressure was within 12% of the measured one in two of them, but three times too small in YFe₂, and in 29 crystals whose d ln m/d ln V was 1 or more, another meta-GGA found no magnetic order in half, and typically differed by a factor of two in the rest."}, "notes": ["r²SCAN can give V, Cr or Mn moments that are too large, or that the real metal lacks, and may then make it far too soft. In one test, on ten metals in which a third or more of the atoms were of those elements and had at least 1 μB, three bulk moduli were 24 to 43% below the measured ones, and the rest within 18%.", "The remaining notes are on the crystal's structure and ground state.", "r²SCAN puts the magnetic metals Cr, Fe and Co too low in energy beside many of their compounds, so one that has been made can seem unstable, most of all where that element is among its competing phases.", "r²SCAN can give a metal moments that are too large, or that the real one lacks, and can choose the wrong order."], "values": {"log_moment_slope_with_log_volume": 1.61, "hydrostatic_bulk_modulus_GPa": 138}, "structure": {"cell": {"a": 4.017, "c": 5.572}, "sites": [["La", "1a", 0, 0, 0], ["Cr", "2e", 0, 0.5, 0.5], ["Si", "2h", 0.5, 0.5, 0.2287], ["C", "1b", 0, 0, 0.5]], "relaxed_in": "r²SCAN", "starting_structure": "a calculated one from the Materials Project"}, "ground_state": {"method": "r²SCAN", "program": "dft", "energy_above_hull_meV_per_atom": 26, "magnetic_order": "antiferromagnetic"}, "notes_on_the_results": {"notes": ["With 2% less and more volume (steps of 0.02 in ln V), and the shape and atoms relaxed, in the same magnetic order, the pressure changes by +2.89 and −2.63 GPa, which is a bulk modulus of 138 GPa. Each 1% of volume changes a by 0.27% and c by 0.46%.", "The integral of the spin density's size, which is 0.76 μB per atom, changes by −3.31% when squeezed and by +3.13% when stretched, so d ln m/d ln V is 1.61."]}, "run_times": {"this_property": ["r²SCAN relaxation in a fixed cell, 5 runs (12 atoms, 486 k-points, spin-polarised): from 7 s (1 step) to 15 s (3 steps) on 16 vCPUs (AMD EPYC), summing to 60 s."]}}